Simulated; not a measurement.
{"formula": "K7O2Br3", "space_group": "I4/mmm", "property": "band gap", "method": {"name": "HSE06, without phonons or spin–orbit coupling, but for the values that name the coupling", "program": "dft", "known_error": "In our tests on 150 semiconductors to which it gave 1 to 4 eV, HSE06 missed the measured gap by 0.3 eV on average, and was up to about 1 eV too narrow in ionic ones."}, "values": {"band_gap_eV": 2.2, "gap_type": "direct", "valence_top_at": "Γ", "conduction_bottom_at": "Γ", "least_direct_gap_eV": 2.2, "band_gap_with_spin_orbit_eV": 2.2}, "structure": {"cell": {"a": 5.123, "c": 26.571}, "sites": [["K", "2a", 0, 0, 0], ["K", "4e", 0, 0, 0.1926], ["K", "8g", 0, 0.5, 0.0956], ["O", "4e", 0, 0, 0.0979], ["Br", "2b", 0, 0, 0.5], ["Br", "4e", 0, 0, 0.3166]], "relaxed_in": "r²SCAN+rVV10", "starting_structure": "a calculated one, made by putting other elements into a structure from the Materials Project or the Crystallography Open Database and relaxing it with the learned potential PET-OMat"}, "ground_state": {"method": "r²SCAN+rVV10", "program": "dft", "energy_above_hull_meV_per_atom": 1, "band_gap_eV": 1.3, "magnetic_order": "none"}, "notes_on_the_results": {"notes": ["Spin–orbit coupling doesn't change the gap in r²SCAN on this structure, and so is taken not to change HSE06's."]}, "run_times": {"this_property": ["HSE06 single point with band energies (12 atoms, 49 k-points, bands at 4 k-points): 16 s on 16 vCPUs (AMD EPYC).", "r²SCAN single point, 2 runs (12 atoms): 5 s (25 k-points) and 10 s (100 k-points) on 4 vCPUs (Intel Xeon).", "r²SCAN single point with band energies, 2 runs (12 atoms, 25 k-points): 12 s (bands at 3 k-points) and 16 s (bands at 31 k-points) on 4 vCPUs (Intel Xeon).", "r²SCAN+SOC single point with band energies (12 atoms, 25 k-points, with a search for the band edges over many further k-points): 8 s on 16 vCPUs (AMD EPYC).", "Together these used 9.3 vCPU-minutes.", "Of these, the runs added for a study of the band edges with spin–orbit coupling (methods run: r²SCAN, r²SCAN+SOC) used 5.0 vCPU-minutes.", "A calculation may also rest on runs that weren't added for it."]}}